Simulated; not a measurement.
{"formula": "BaBi2Al2O7", "space_group": "R32", "property": "band gap", "method": {"name": "HSE06, without phonons or spin–orbit coupling, but for the values that name the coupling", "program": "dft"}, "notes": ["HSE06's band edges were sought on its k-mesh, at points where the ground state's bands lie at or near their edges, and where its own levels pointed to a narrower gap. So a place that symmetry doesn't fix is usually taken from those bands, and is only rough.", "The change that spin–orbit coupling makes to the gap is from HSE06 made self-consistent with it.", "Coordinates of k are in the reciprocal axes of the conventional cell."], "values": {"band_gap_eV": 4.56, "gap_type": "indirect", "valence_top_at": "Γ", "conduction_bottom_at": "near k = (0.33, 0.34, 0.07)", "least_direct_gap_eV": 4.7, "least_direct_gap_at": "near k = (0.33, 0.33, 0)", "band_gap_with_spin_orbit_eV": 4.45, "least_direct_gap_with_spin_orbit_eV": 4.58}, "structure": {"cell": {"a": 5.523, "c": 24.166}, "sites": [["Ba", "3a", 0, 0, 0], ["Bi", "6c", 0, 0, 0.2168], ["Al", "6c", 0, 0, 0.4281], ["O", "3b", 0, 0, 0.5], ["O", "18f", 0.0088, 0.3967, 0.0703]], "relaxed_in": "r²SCAN", "starting_structure": "a calculated one from the Open Quantum Materials Database"}, "ground_state": {"method": "r²SCAN", "program": "dft", "energy_above_hull_meV_per_atom": 45, "band_gap_eV": 3.86, "band_gap_with_spin_orbit_eV": 3.74, "magnetic_order": "none"}, "notes_on_the_results": {"on_the_method": {"known_error": "In our tests on crystals other than halides to which it gave 4 to 6 eV, HSE06 missed 14 measured band gaps by 0.4 eV on average, nearly always too narrow, and 28 edges of absorption by as much, either way."}}, "run_times": {"this_property": ["HSE06 single point with band energies, 2 runs (12 atoms): 15 s (25 k-points, bands at 3 k-points) and 31 s (36 k-points, bands at 4 k-points) on 16 vCPUs (AMD EPYC).", "HSE06+SOC single point with band energies (12 atoms, 25 k-points, bands at 3 k-points): 2.0 min on 16 vCPUs (AMD EPYC).", "Together these used 44 vCPU-minutes."]}}